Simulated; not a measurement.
{"formula": "PbZnCoF6", "space_group": "P-31c", "property": "orbital make-up of the electronic states", "method": {"name": "r²SCAN+U (U = 2.3 eV on Co), with Löwdin's projections of the states", "program": "our DFT code", "known_error": "In our tests on eleven compounds of Cr to Ni, VASP's U, which acts on other orbitals than our DFT code's, gave the d states 1 to 9 points more of the valence edge, in one made the lowest empty state another band's, and moved the d states' centre up by up to 0.4 eV and the anion's p down by up to 0.6 in the five where those were compared, while another choice of orbitals often changes a share by 10 to 60% of itself."}, "notes": ["Our DFT code projects the states on free atoms' orbitals, made orthogonal by Löwdin's method, and our own script averages over energy, so counts and shares are approximate.", "A shell's centre is the mean energy of the middle 80% of its filled states, over all its element's atoms, and its marks are the means around their 10% and 90% points. Its count includes its share of the bonds, so a formally empty shell has one too.", "What a shell has below the lowest energy that is counted, as in the 2s bands of N, O and F, is left out, so its count can be short.", "In our tests against measurement (in arXiv:1505.05245 and arXiv:2007.11150), r²SCAN put the d states of Zn and Cd 1.6 to 3.2 eV too high.", "Energies are from the valence-band top, and states are counted down to −12 eV, or −17 for Pb 6s and Zn 3d. A shell may have gaps between its marks, so its centre is a mean and needn't be a level. Weight in a distant band can pull a mark far out, and the centre too.", "The U lowers the filled states of the shell that it acts on and raises the empty ones, so these figures depend on its size.", "The shares of the highest filled and the lowest empty state are means over any states that are degenerate with them. Those within 0.3 eV can differ, since a flatter band nearby can outweigh that state.", "The rest of the states lies in shells that aren't named, such as most elements' outer s, or in no orbital, as between the atoms. Most metals' empty p shells aren't projected on, so their neighbours' counts and shares take in part of that weight.", "These states are calculated without spin–orbit coupling, which would split Pb 6p.", "The remaining notes are on the crystal's structure and ground state.", "In our tests on five chlorides and bromides, the gap in r²SCAN with a U was up to 1.5 eV too narrow. We have tested no fluoride, whose gap may be several eV too narrow.", "With spin–orbit coupling a gap in r²SCAN+U is usually too narrow, so it needn't be nearer the real one than the gap without.", "r²SCAN+U can choose the wrong magnetic order, or give one to a crystal that really has none."], "caution": "The crystal's structure or ground state is in some doubt; see the notes after the results.", "structure": {"cell": {"a": 5.378, "c": 10.43}, "sites": [["Pb", "2b", 0, 0, 0], ["Zn", "2c", "1/3", "2/3", 0.25], ["Co", "2d", "2/3", "1/3", 0.25], ["F", "12i", -0.0018, 0.3633, 0.6445]], "relaxed_in": "r²SCAN+U (U = 2.3 eV on Co)", "starting_structure": "a calculated one from the Alexandria database"}, "values": {"filled_shells": {"Pb 6s": {"electrons_per_atom": 1.9, "centre_eV": -5.27, "lower_mark_eV": -7.5, "upper_mark_eV": -1.1}, "Pb 6p": {"electrons_per_atom": 0.6, "centre_eV": -4.45, "lower_mark_eV": -5.9, "upper_mark_eV": -2.0}, "Zn 3d": {"electrons_per_atom": 10.0, "centre_eV": -4.21, "lower_mark_eV": -5.7, "upper_mark_eV": -2.1}, "Co 3d": {"electrons_per_atom": 7.1, "centre_eV": -2.2, "lower_mark_eV": -5.4, "upper_mark_eV": -0.2}, "F 2p": {"electrons_per_atom": 5.7, "centre_eV": -3.98, "lower_mark_eV": -5.8, "upper_mark_eV": -2.0}}, "shares_within_0.3_eV_of_the_valence_band_top_percent": {"Co 3d": 85, "F 2p": 13, "Pb 6s": 1, "the rest": 1}, "shares_within_0.3_eV_of_the_conduction_band_bottom_percent": {"Co 3d": 95, "F 2p": 2, "Pb 6p": 1, "the rest": 2}, "shares_of_the_highest_filled_state_percent": {"Co 3d": 74, "F 2p": 21, "Pb 6s": 4}, "shares_of_the_lowest_empty_state_percent": {"Co 3d": 73, "Pb 6p": 13, "the rest": 14}, "other_spins_edge_below_the_valence_band_top_eV": 0.52, "other_spins_edge_above_the_conduction_band_bottom_eV": 0.21, "top_and_bottom_have_opposite_spins": false}, "ground_state": {"method": "r²SCAN+U", "program": "our DFT code", "energy_above_hull_meV_per_atom": 19, "magnetic_order": "ferromagnetic", "kind_of_order_is_decided_in_this_method": false}, "notes_on_the_results": {"notes": ["The remaining notes are on the crystal's structure and ground state.", "The magnetic order is undecided, since the lowest states are too close to rank with confidence.", "The gap depends on the order: in r²SCAN+U and on the same k-points, another state, with opposed spins and no net moment, has a gap that is 0.10 eV wider.", "The electrons with a U may settle in several states, and this is the lowest that a search found in this cell."]}, "run_times": {"this_property": ["Our DFT code, r²SCAN+U single point with density of states (18 atoms, 108 k-points, 864-point k-mesh for the density of states, spin-polarised): 64 s on 16 vCPUs (Intel Xeon)."]}}